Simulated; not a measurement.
{"formula": "FePdAu", "space_group": "Cmcm", "property": "orbital make-up of the electronic states", "method": {"name": "r²SCAN, with Löwdin's projections of the states", "program": "our DFT code", "known_error": "In our tests on 61 crystals, our DFT code and VASP agreed within 0.05 eV on a centre and 1 point on a share nine times in ten, but another choice of orbitals often changes a share by 10 to 60% of itself, and typically moves a centre by 0.1 eV, or by 0.3 for an early metal's d and 0.7 for a metal's p."}, "notes": ["Our DFT code projects the states on free atoms' orbitals, made orthogonal by Löwdin's method, and our own script averages over energy, so counts and shares are approximate.", "A shell's centre is the mean energy of the middle 80% of its filled states, over all its element's atoms, and its marks are the means around their 10% and 90% points. Its count includes its share of the bonds, so a formally empty shell has one too.", "Energies are from the Fermi level, and states are counted down to −12 eV. A shell may have gaps between its marks, so its centre is a mean and needn't be a level. Weight in a distant band can pull a mark far out, and the centre too.", "Densities of states are of both spins, and are converged to about 5%, except beside narrow peaks and in dips. Those at the Fermi level are averaged over about 0.1 eV, so beside a steep edge they take in its tail.", "The rest of the states lies in shells that aren't named, such as most elements' outer s, or in no orbital, as between the atoms. Most metals' empty p shells aren't projected on, so their neighbours' counts and shares take in part of that weight.", "These states are calculated without spin–orbit coupling, which would split Au 5d.", "The remaining notes are on the crystal's structure and ground state.", "r²SCAN puts the magnetic metals Cr, Fe and Co too low in energy beside many of their compounds, so one that has been made can seem unstable, most of all where that element is among its competing phases.", "r²SCAN can give a metal moments that are too large, or that the real one lacks, and can choose the wrong order."], "values": {"filled_shells": {"Fe 3d": {"electrons_per_atom": 6.5, "centre_eV": -3.37, "lower_mark_eV": -5.3, "upper_mark_eV": -0.7}, "Pd 4d": {"electrons_per_atom": 9.4, "centre_eV": -3.09, "lower_mark_eV": -5.4, "upper_mark_eV": -1.4}, "Au 5d": {"electrons_per_atom": 9.7, "centre_eV": -4.81, "lower_mark_eV": -6.6, "upper_mark_eV": -2.4}}, "states_at_the_fermi_level_per_eV_per_atom": 0.69, "mean_states_per_eV_per_atom_in_ranges_from_the_fermi_level": {"−1.5 to 0 eV": 0.66, "−0.3 to 0 eV": 0.8, "0 to 0.3 eV": 0.63, "0 to 1.5 eV": 0.79}, "shares_at_the_fermi_level_percent": {"Fe 3d": 53, "Pd 4d": 14, "Au 5d": 8, "the rest": 25}, "states_at_the_fermi_level_per_eV_per_atom_of_its_element": {"Fe 3d": 1.1, "Pd 4d": 0.3, "Au 5d": 0.16}}, "structure": {"cell": {"a": 3.851, "b": 11.883, "c": 3.943}, "sites": [["Fe", "4c", 0, 0.0761, 0.25], ["Pd", "4c", 0, 0.4237, 0.25], ["Au", "4c", 0, 0.7485, 0.25]], "relaxed_in": "r²SCAN", "starting_structure": "a calculated one from the Alexandria database"}, "ground_state": {"method": "r²SCAN", "program": "our DFT code", "energy_above_hull_meV_per_atom": 61, "magnetic_order": "ferromagnetic"}, "notes_on_the_results": {"notes": ["Within 1.5 eV of the Fermi level the density of states, per eV and atom and averaged over about 0.1 eV, is highest (1.27) at the lower end of that range. Within 1.5 eV of the Fermi level it is lowest (0.48) at −0.90 eV."]}, "run_times": {"this_property": ["Our DFT code, r²SCAN single point with density of states (6 atoms, 900 k-points, 5,508-point k-mesh for the density of states, spin-polarised): 52 s on 16 vCPUs (Intel Xeon)."]}}